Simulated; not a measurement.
{"formula": "PdS2", "space_group": "Pbca", "property": "relaxed structure and ground state", "method": {"name": "r²SCAN-L", "program": "VASP 6.6.1", "in_general": "The crystal is relaxed with density functional theory in VASP, a plane-wave PAW code, using r²SCAN-L, a meta-GGA functional that takes the density's Laplacian in place of the orbitals' kinetic energy, with spin. DFT starts from a learned potential's guess (PET-MAD or PET-OMat) where that lies near the starting structure, and from the starting structure too where the guess goes far. A few collinear magnetic orders are tried wherever a moment survives, and the relaxation keeps the starting symmetry unless such an order lowers it. All this is at 0 K, for perfectly ordered crystals, without zero-point energy, spin–orbit coupling, a Hubbard U or long-range dispersion forces. VASP gives the energies, forces and stresses, and our own optimiser moves the atoms and the cell, with the stress corrected for the finite cutoff. With moments it converges badly in VASP at these settings. In our tests on 16 small magnets a tenth of its runs failed, and only four crystals had a result after four or more hours on 16 CPUs. Four elements that it doesn't take here converged in it to energies that seem too low by over 0.1 eV per atom, and a compound could do the same.", "caveats": ["In our tests this functional took one or more elements, which it isn't run on, to energies that seem too low by over 0.1 eV per atom. A compound could do the same."]}, "structure": {"cell": {"a": 5.496, "b": 5.589, "c": 7.946}, "sites": [["Pd", "4a", 0, 0, 0], ["S", "8c", 0.1037, 0.1098, 0.4201]], "relaxed_in": "r²SCAN-L", "starting_structure": "a measured one from the Crystallography Open Database", "before_relaxation": {"space_group": "Pbca", "cell": {"a": 5.46, "b": 5.541, "c": 7.531}, "sites": [["Pd", "4a", 0, 0, 0], ["S", "8c", 0.107, 0.112, 0.425]]}}, "values": {"volume_Å3_per_atom": 20.34, "density_g_per_cm3": 4.64, "formation_energy_eV_per_atom": -0.326, "band_gap_eV": 0.35, "least_direct_gap_eV": 1.11, "magnetic_order": "none"}, "measured": ["Measured at an unlisted temperature: a = 5.460 Å, b = 5.541 Å and c = 7.531 Å (Grønvold and Røst, Acta Crystallographica 10, 329, 1957; COD 2310589). The relaxed volume is 7.1% larger. In the measured cell, the relaxed fractional coordinates put every atom within 0.05 Å of its measured place."], "notes_on_the_results": {"notes": ["Relaxed PdS₂: space group Pbca, 12 atoms in the primitive cell, 20.34 Å³ per atom, 4.64 g/cm³", "Neighbours: Pd has 4 S (2 at 2.34 and 2 at 2.35 Å) [PdS₄ square, angles 87 to 93°]. S has 1 S at 2.10 Å and 2 Pd at 2.34 and 2.35 Å. The shortest Pd–Pd distance is 3.92 Å.", "The strongest bonds, judged by their lengths, form layers, and the shortest contact between those is Pd–S at 3.44 Å.", "Formation energy: −0.326 eV per atom, from fcc Pd (space group Fm-3m, ferromagnetic in r²SCAN-L, unlike the real metal) and orthorhombic S₈ (space group Fddd).", "Magnetism: no moments survive from a start with parallel spins.", "Band gap (r²SCAN-L): 0.35 eV, indirect, from Γ to a point near k = (0.41, 0.46, 0.02). The least direct gap is 1.11 eV, at a point near k = (0.29, 0, 0). Here k is in the reciprocal axes of the conventional cell."]}, "run_times": {"this_calculation": ["VASP, r²SCAN-L single point (12 atoms, 24 k-points, spin-polarised, light settings): 3.5 min on 4 vCPUs (AMD EPYC).", "VASP, r²SCAN-L single point (12 atoms, 128 k-points): 3.0 min on 16 vCPUs (AMD EPYC).", "The learned potential PET-OMat, finite-difference Hessian to precondition DFT's relaxation, 2 runs (12 atoms): 8 s each on 4 vCPUs.", "VASP, r²SCAN-L relaxation, 2 runs (12 atoms): 3.4 min (36 k-points, 4 steps) and 5.2 min (90 k-points, 3 steps) on 16 vCPUs.", "VASP, r²SCAN-L single point with band energies (12 atoms, 90 k-points, bands at 159 k-points): 10 min on 16 vCPUs (Intel Xeon).", "Together these used 6.1 vCPU-hours."]}}